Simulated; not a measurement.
{"molecule": "ZnCl(OH)", "what": "The cross section and rate for the ionisation of chloro(hydroxo)zinc by electrons, with its polarisability, in the gas", "formula": "HClOZn", "ligands": {"OH": "hydroxo"}, "about": "Each species is calculated as one molecule in vacuum, in its lowest form found. Molecules are chosen to fill series, and some have never been made.", "series": ["The ions of MCl(OH), in the gas", "The ions of Zn(OH)X, in the gas", "The ions of ZnClX, in the gas", "The ions of ZnCl₂₋ₙ(OH)ₙ, in the gas"], "method": {"structure": "The lowest form found of the neutral, a singlet, from starts that the learned potential OrbMol-v2 proposed. It was relaxed in ωB97X-D3(BJ), in PySCF.", "cross_section": "The binary-encounter-Bethe (BEB) model of Kim and Rudd (Phys. Rev. A 50, 3954), a formula with no fitted constant, on the binding and kinetic energies of Hartree–Fock orbitals from PySCF 2.15.1. Those are in def2-TZVP. The level with the largest share (50%) of the orbital that ωB97X-D3(BJ)'s ion lacks is moved to ωB97M-V's vertical ionisation energy, as is any that lies above that, and the others keep Hartree–Fock's energies, which are often too deep. The rates depend strongly on those levels, so they're rougher than the peak. It's the total over all the ions that a collision gives, but leaves out excitation followed by autoionisation. Orbitals of like energies are listed together. Atoms beyond Ne have that basis uncontracted, and SBKJC core potentials, after Huo and Kim (Chem. Phys. Lett. 319, 576). Ionisation from those cores is left out.", "on_G₀W₀'s_levels": "The same sum, on ωB97X-D3(BJ)'s orbitals in that basis, with their binding energies from PySCF's G₀W₀ (density-fitted, by analytic continuation), and with no level moved. Each estimates a band of the photoelectron spectrum, without spin–orbit coupling, though beyond about 20 eV a real band often breaks up into satellites. Levels that DFT puts deeper than 40 eV only keep DFT's energies, and are marked so. A level's make-up is Löwdin's, in the free atoms' orbitals.", "dipole_and_polarisability": "ωB97M-V without its VV10 term, in PySCF, with all electrons in x2c-TZVPPall and diffuse functions. The polarisability is the electronic part alone, from the dipole in small static fields."}, "checks_against_measurements": ["On 13 measured peak cross sections of main-group molecules (etchants, CO2 and halides of Si, Ga, Ge and Sn), BEB on Hartree–Fock's levels is off by a mean of 1.54 Å² (20.6%), and it misses the limits that were set beforehand (20% in values, 50% in their differences, and 85% of those with the right sign). Its mean signed error is -9.8%, and its largest is 3.71 Å². Its differences between related molecules are 38% off, and 10 of the 11 that are clearly not zero have the right sign. On those 13, BEB on G₀W₀'s levels is off by 22.7%, and misses the limits too. On 7 more (alcohols, oxides of nitrogen and C2H2), which are too few to judge, the two are off by 12.5% and 20.6%, or 16.1% and 19.5% with a rough value for SiMe4.", "The rates, and the cross sections away from the peak, aren't checked.", "On 240 measured photoelectron bands up to 20 eV, of 50 small closed-shell molecules with no metal (matched in order), G₀W₀ is off by a mean of 0.24 eV (1.6%) and at most 1.0 eV, which passes the limit of 3% that was set beforehand. On 58 measured first bands of closed shells, many with heavy atoms, G₀W₀ is off by a mean of 0.15 eV (1.3%) and at most 0.5 eV, which passes the limit of 3% that was set beforehand. Radicals' aren't checked.", "On 16 measured polarisabilities (of hydrides, halides, three metallocenes and OsO4), ωB97M-V is off by a mean of 0.31 Å³ (3.6%), which passes the limit of 6% that was set beforehand, as do its trends. It had no case like this one, so this counts as unchecked."], "vertical_ionisation_energy_eV": {"ωB97M-V": 11.33, "PBE0-D3(BJ)": 10.92, "r²SCAN-D4": 10.66, "B2GP-PLYP-D3(BJ)": 11.43, "CCSD(T)": 11.45}, "Hartree–Fock_orbitals_[binding_eV,kinetic_eV,electrons]": [[12.3, 33.9, 2, "moved to the ionisation energy"], [12.4, 27.5, 2], [13.1, 55.3, 2], [13.3, 49.6, 2], [14.0, 41.6, 2], [17.1, 70.5, 2], [22.8, 278.7, 4], [23.0, 300.6, 6], [29.1, 20.8, 2], [35.0, 74.2, 2], [107.5, 151.1, 6], [159.7, 79.1, 2], [558.8, 794.5, 2]], "BEB_cross_section_Å²": {"12 eV": 0.062, "15 eV": 0.818, "20 eV": 2.4, "30 eV": 4.63, "50 eV": 6.72, "70 eV": 7.34, "100 eV": 7.38, "200 eV": 6.29, "500 eV": 4.04, "1000 eV": 2.58}, "its_peak": {"eV": 86, "Å²": 7.43}, "BEB_rate_coefficient_for_Maxwellian_electrons_m³_per_s": {"kT = 2 eV": {"value": 1e-16, "with_the_methods'_highest_and_lowest_ionisation_energies": [1e-16, 1.3e-16]}, "kT = 3 eV": {"value": 1.1e-15, "with_the_methods'_highest_and_lowest_ionisation_energies": [1.1e-15, 1.2e-15]}, "kT = 5 eV": {"value": 8.1e-15, "with_the_methods'_highest_and_lowest_ionisation_energies": [8e-15, 8.8e-15]}, "kT = 10 eV": {"value": 4.6e-14, "with_the_methods'_highest_and_lowest_ionisation_energies": [4.6e-14, 4.8e-14]}}, "on_G₀W₀'s_levels": {"G₀W₀_levels_[binding_eV,kinetic_eV,electrons,make-up]": [[11.4, 64.4, 2, "65% O 2p, 31% Cl 3p"], [11.8, 38.0, 2, "86% Cl 3p"], [12.1, 33.2, 2, "67% Cl 3p, 31% O 2p"], [12.3, 53.5, 2, "71% O 2p, 22% Cl 3p"], [13.4, 42.7, 2, "69% Cl 3p"], [15.8, 109.7, 2, "56% O 2p"], [18.5, 296.6, 8, "98% Zn 3d"], [18.8, 223.9, 2, "72% Zn 3d"], [24.8, 18.4, 2, "92% Cl 3s"], [30.4, 74.6, 2, "76% O 2s"], [91.7, 150.4, 6, "100% Zn 3p", "DFT's"], [139.0, 78.7, 2, "100% Zn 3s", "DFT's"], [522.6, 793.9, 2, "100% O 1s", "DFT's"]], "BEB_cross_section_Å²": {"12 eV": 0.0448, "15 eV": 0.967, "20 eV": 2.61, "30 eV": 5.05, "50 eV": 7.31, "70 eV": 7.99, "100 eV": 8.07, "200 eV": 6.96, "500 eV": 4.53, "1000 eV": 2.9}, "its_peak": {"eV": 87, "Å²": 8.11}, "BEB_rate_coefficient_for_Maxwellian_electrons_m³_per_s": {"kT = 2 eV": 1.2e-16, "kT = 3 eV": 1.2e-15, "kT = 5 eV": 9e-15, "kT = 10 eV": 5.1e-14}, "agreement": "Its first level, at 11.44 eV, is 1% above ωB97M-V's vertical ionisation energy. Its peak is 9% above that on Hartree–Fock's levels, and its rate at kT = 3 eV is 13% above theirs."}, "in_ωB97M-V": {"dipole_moment_D": 1.6, "mean_polarisability_Å³": 6.15}, "atoms_in_ωB97X-D3(BJ)_Å": "Zn 0.000 0.000 0.000; Cl -0.788 -0.518 -1.859; O 0.752 0.376 1.556; H 0.319 1.043 2.092", "run_times": ["ωB97X-D3(BJ) relaxations of a neutral species, with its vibrations, and its single points in four functionals and with spin–orbit coupling, and its ions at that structure, its Hartree–Fock orbitals and its dipole in small fields, in PySCF (4 atoms): 147 s on 4 vCPUs (AMD EPYC).", "ωB97X-D3(BJ) single points of a neutral and its cation, with the neutral's Hartree–Fock orbitals and G0W0 levels, in PySCF (4 atoms): 34 s on 4 vCPUs (Intel Xeon)."]}